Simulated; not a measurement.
{"formula": "YbFe2O4", "space_group": "R-3m", "property": "relaxed structure and ground state", "method": {"name": "PBE", "program": "dft", "in_general": "The crystal is relaxed with density functional theory in a plane-wave PAW code, using PBE, a GGA functional, with spin. DFT starts from a learned potential's guess (PET-MAD or PET-OMat) where that lies near the starting structure, and from the starting structure too where the guess goes far. A few collinear magnetic orders are tried wherever a moment survives, and the relaxation keeps the starting symmetry unless such an order lowers it. All this is at 0 K, for perfectly ordered crystals, without zero-point energy, spin–orbit coupling, a Hubbard U or long-range dispersion forces.", "caveats": ["The ground state's runs didn't search the filling of the open d or f shell, so a state of lower energy, perhaps with a gap, may have been missed."]}, "notes": ["Yb's 4f electrons are in the valence. Functionals often place such levels poorly, and we haven't tested PBE on them."], "values": {"volume_Å3_per_atom": 12.47, "density_g_per_cm3": 6.63, "formation_energy_eV_per_atom": -1.837, "band_gap_eV": 0.0, "magnetic_order": "ferrimagnetic", "net_spin_moment_μB_per_formula_unit": 0.48, "largest_atomic_spin_moment_μB": 3.32}, "structure": {"cell": {"a": 3.446, "c": 25.468}, "sites": [["Yb", "3a", 0, 0, 0], ["Fe", "6c", 0, 0, 0.2151], ["O", "6c", 0, 0, 0.1299], ["O", "6c", 0, 0, 0.2893]], "relaxed_in": "PBE", "starting_structure": "a measured one from the Crystallography Open Database", "before_relaxation": {"space_group": "R-3m", "cell": {"a": 3.455, "c": 25.054}, "sites": [["Yb", "3a", 0, 0, 0], ["Fe", "6c", 0, 0, 0.215], ["O", "6c", 0, 0, 0.1292], ["O", "6c", 0, 0, 0.2925]]}}, "measured": ["Measured at an unlisted temperature: a = 3.455 Å and c = 25.054 Å (Kato et al., Zeitschrift für Kristallographie, 1975; COD 9008251). The relaxed volume is 1.1% larger. In the measured cell, the relaxed fractional coordinates put every atom within 0.08 Å of its measured place."], "notes_on_the_results": {"notes": ["Relaxed YbFe₂O₄: space group R-3m, 7 atoms in the primitive cell, 12.47 Å³ per atom, 6.63 g/cm³", "Neighbours: Yb has 6 O at 2.28 Å [YbO₆ octahedron, angles 82 to 98°]. Fe has 5 O (1 at 1.89, 3 at 2.01 and 1 at 2.17 Å) [FeO₅ trigonal bipyramid]. O1 has 4 Fe (3 at 2.01 and 1 at 2.17 Å). O2 has 1 Fe at 1.89 Å and 3 Yb at 2.28 Å. The shortest Fe–Fe distance is 3.17 Å, Yb–Yb 3.45 Å and Yb–Fe 3.61 Å.", "Formation energy: −1.837 eV per atom, from fcc Yb (space group Fm-3m), ferromagnetic bcc Fe (space group Im-3m) and O₂ molecules.", "Magnetism: ferrimagnetic, with a net moment of 0.48 μB per formula unit (μ₀M = 0.064 T). Spins are opposed in 2/3 of the Fe–Fe pairs at 3.17 Å and in 2/3 at 3.45 Å. The moments within atomic spheres, whose radii are about 0.4 of each atom's shortest bond and so grow with it, are Yb 0.46, Fe ±3.32, O1 ±0.02, O2 ±0.16 μB.", "This is the lowest state found from 16 collinear starts. On the structure relaxed from parallel spins, rougher runs with fewer k-points give the states these energies in meV per Fe, by the share of pairs that are opposed: 1/3 of Fe–Fe at 3.12 Å, 2/3 at 6.30 Å and 1/3 of Fe–Yb at 3.60 Å, −136; 1/3 of Fe–Fe at 3.12 Å, 1/3 at 6.30 Å and half of Fe–Yb at 3.60 Å, −134; 1/3 of Fe–Fe at 3.12 Å, 2/3 at 6.30 Å and half of Fe–Yb at 3.60 Å, −134; this order (2/3 of Fe–Fe at 3.12 Å, 1/3 at 6.30 Å and half of Fe–Yb at 3.60 Å), −133; all of Fe–Fe at 3.12 Å, all at 6.30 Å and half of Fe–Yb at 3.60 Å, −15.8; parallel, 0. With each relaxed and with the full k-points, this state lies 157 meV per Fe below parallel spins. The order that is lowest in the list ends 4.8 meV per Fe above this one. The list leaves out further states, from −125 up.", "This order strains the crystal by up to 0.5% and shifts atoms by up to 0.07 Å, which is averaged out in the structure above. Before that averaging, half of Fe has 5 O at 1.89 to 2.16 Å and half has 5 O at 1.89 to 2.18 Å.", "Band gap (PBE): none, so it is a metal. The density of states at the Fermi level, averaged over about 0.1 eV, is 1.11 per eV per atom. Its spin polarisation is 63%, in favour of the minority spin. It isn't a half-metal: the majority spin has a gap of 0.20 eV, but the Fermi level lies 0.13 eV above it."]}, "run_times": {"this_calculation": ["PBE single point, 19 runs: from 2 s (7 atoms, 338 k-points, light settings) to 9.2 min (14 atoms, 169 k-points, spin-polarised, light settings) on 4 vCPUs, summing to 26 min.", "PBE single point, 3 runs (14 atoms, spin-polarised): from 93 s to 1.9 min (both of those: 196 k-points, light settings) on 16 vCPUs (AMD EPYC), summing to 5.3 min.", "PBE single point, 2 runs (14 atoms, 588 k-points, spin-polarised): 2.1 to 3.3 min each on 32 vCPUs (AMD EPYC).", "PBE relaxation, 5 runs (spin-polarised): from 22 s (7 atoms, 1,058 k-points, 2 steps) to 11 min (14 atoms, 225 k-points, 7 steps) on 16 vCPUs (AMD EPYC), summing to 26 min.", "PBE relaxation (14 atoms, 588 k-points, spin-polarised, 2 steps): 3.8 min on 32 vCPUs (AMD EPYC).", "PBE relaxation, with its SCF unconverged, 4 runs (14 atoms, spin-polarised): from 34 s (225 k-points) to 2.3 min (588 k-points) on 16 vCPUs (AMD EPYC), summing to 4.1 min.", "PBE single point with band energies, 2 runs (14 atoms, 588 k-points, spin-polarised): 4.2 min (bands at 43 k-points) and 5.5 min (bands at 341 k-points) on 16 vCPUs (AMD EPYC).", "Together these used 19 vCPU-hours."]}}